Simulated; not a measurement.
{"formula": "Sr2MgZn3Si4", "space_group": "P-4m2", "property": "electric field gradients and quadrupole couplings", "method": {"name": "r²SCAN", "program": "dft", "known_error": "In our tests on 74 crystals, 83 quadrupole couplings of various elements lay typically 10% from the measured ones, and within 25% four times in five, though small ones can be far off."}, "notes": ["The gradients are for atoms at rest. Vzz is the tensor's principal value of largest size. A coupling is the size of eQVzz/h, for the isotope's tabulated quadrupole moment Q (Stone, IAEA, INDC(NDS)-0833, 2021). A site's number counts its element's sites in the structure's order."], "caution": "Some of these results are doubtful; see the notes after them.", "values": {"sites": {"Sr": {"Vzz_1e21_V_per_m2": 2.63, "asymmetry": 0.37, "isotope": "87Sr", "quadrupole_coupling_size_MHz": 19.4, "highest_NQR_line_MHz": 3.2}, "Mg": {"Vzz_1e21_V_per_m2": -0.89, "asymmetry": 0.0, "isotope": "25Mg", "quadrupole_coupling_size_MHz": 4.27, "highest_NQR_line_MHz": 1.28}, "Zn1": {"Vzz_1e21_V_per_m2": -0.98, "asymmetry": 0.0, "Vzz_axis": "along c", "isotope": "67Zn", "quadrupole_coupling_size_MHz": 2.88, "highest_NQR_line_MHz": 0.863}, "Zn2": {"Vzz_1e21_V_per_m2": -2.67, "asymmetry": 0.08, "Vzz_axis": "along c (towards a neighbouring Si)", "isotope": "67Zn", "quadrupole_coupling_size_MHz": 7.88, "highest_NQR_line_MHz": 2.36}, "Si1": {"Vzz_1e21_V_per_m2": -5.32, "asymmetry": 0.0}, "Si2": {"Vzz_1e21_V_per_m2": -5.65, "asymmetry": 0.0}, "Si3": {"Vzz_1e21_V_per_m2": -2.63, "asymmetry": 0.38}}}, "structure": {"cell": {"a": 4.306, "c": 10.721}, "sites": [["Sr", "2g", 0, 0.5, 0.257], ["Mg", "1a", 0, 0, 0], ["Zn", "1b", 0.5, 0.5, 0], ["Zn", "2g", 0, 0.5, 0.6293], ["Si", "1c", 0.5, 0.5, 0.5], ["Si", "1d", 0, 0, 0.5], ["Si", "2g", 0, 0.5, 0.8583]], "relaxed_in": "r²SCAN", "starting_structure": "a calculated one from the Alexandria database"}, "ground_state": {"method": "r²SCAN", "program": "dft", "energy_above_hull_meV_per_atom": 49, "magnetic_order": "none"}, "notes_on_the_results": {"notes": ["At Sr, Mg, Si1, Si2 and Si3, a coarser mesh of k-points may change the gradient by up to a quarter, or by 0.04 × 10²¹ V/m² where it is small."]}, "run_times": {"this_property": ["r²SCAN single point with electric field gradients, 2 runs (10 atoms): 10 s (968 k-points) and 18 s (1,960 k-points) on 16 vCPUs (AMD EPYC)."]}}